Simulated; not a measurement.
{"material": "amorphous Ti₅₆Ni₃₂Fe₁₂", "nominal_atomic_percent": {"Fe": 12.0, "Ni": 32.0, "Ti": 56.0}, "how_its_cells_were_made": "The learned potential PET-OMat-S 1.0 cooled 6 melts of about 100 atoms (starting temperature 1600 to 1700 K) at 12 to 14 K/ps, with its pressure corrected to DFT's, to 45% of their starting temperature, and then to 300 K in a few ps. VASP, in r²SCAN at one k-point, with collinear spin from a ferromagnetic start, then relaxed each glass's atoms and volume at 0 K. So fast a quench leaves more disorder than a real glass has, and the composition may really crystallise or unmix.", "cell": "Number 6 of 6. One cell's values scatter about the glass's.", "atoms_in_the_cell": {"Fe": 12, "Ni": 32, "Ti": 56}, "structure": {"method": "A learned potential's quench, relaxed in r²SCAN by VASP.", "cubic_cell_side_angstrom": 11.203, "positions_angstrom": {"Fe": [[8.93, 8.16, 5.0], [3.0, 6.55, 0.47], [5.17, 10.6, 0.09], [10.07, 5.25, 1.09], [10.67, 5.38, 7.56], [6.82, 0.24, 8.01], [8.29, 3.84, 4.7], [7.29, 5.86, 5.56], [4.28, 3.19, 4.69], [2.67, 8.86, 0.48], [3.71, 4.37, 0.52], [0.18, 0.36, 1.46]], "Ni": [[6.8, 10.93, 2.32], [3.14, 0.33, 6.99], [7.35, 4.8, 9.42], [9.73, 10.09, 0.15], [3.69, 3.18, 9.38], [9.8, 10.63, 5.44], [1.32, 5.9, 4.43], [8.96, 2.02, 8.55], [5.02, 7.04, 3.82], [2.06, 1.55, 2.44], [1.53, 4.33, 6.6], [4.05, 7.65, 7.02], [5.35, 1.32, 6.24], [4.89, 8.19, 10.9], [6.22, 3.65, 6.06], [0.01, 3.78, 10.84], [5.14, 10.5, 4.24], [1.44, 1.84, 6.14], [1.45, 10.5, 5.54], [4.49, 0.6, 2.19], [6.87, 7.13, 9.86], [3.53, 5.32, 7.95], [9.52, 7.77, 1.0], [6.24, 4.3, 0.99], [3.5, 5.23, 3.05], [0.36, 7.4, 8.87], [6.75, 8.7, 3.23], [10.55, 4.38, 3.55], [7.99, 9.4, 7.08], [2.35, 10.26, 3.0], [3.44, 9.86, 9.54], [6.72, 2.03, 1.64]], "Ti": [[0.65, 9.79, 9.91], [1.42, 4.85, 1.69], [5.28, 6.57, 1.51], [9.21, 8.33, 9.9], [3.29, 8.77, 4.95], [10.76, 1.23, 10.5], [0.27, 0.47, 3.89], [9.92, 5.51, 9.69], [1.82, 3.43, 4.24], [7.25, 0.45, 10.45], [8.04, 1.57, 6.35], [3.29, 0.87, 4.57], [10.76, 6.79, 2.83], [10.58, 3.1, 5.67], [8.46, 3.08, 10.76], [1.57, 6.71, 6.83], [5.15, 2.32, 11.12], [0.64, 7.04, 0.07], [4.06, 2.96, 2.39], [10.53, 8.8, 7.17], [9.12, 10.8, 8.78], [0.03, 3.13, 8.4], [8.39, 3.8, 2.28], [0.49, 9.28, 1.7], [8.0, 6.63, 3.27], [7.44, 10.5, 4.93], [7.87, 6.01, 0.42], [3.02, 7.48, 9.33], [4.58, 9.29, 2.17], [2.38, 7.41, 2.71], [4.98, 5.34, 10.12], [6.26, 9.14, 8.93], [11.11, 0.46, 7.27], [3.81, 5.52, 5.43], [8.98, 1.58, 3.84], [6.27, 2.82, 8.43], [9.19, 9.5, 2.9], [8.55, 4.23, 7.32], [10.92, 2.6, 1.89], [6.36, 7.95, 5.64], [1.88, 4.92, 9.73], [8.87, 0.71, 1.38], [2.1, 2.55, 0.13], [2.07, 9.47, 7.58], [0.28, 8.62, 4.59], [7.16, 9.0, 0.69], [5.86, 5.73, 7.51], [8.37, 6.99, 7.59], [5.0, 10.09, 6.71], [6.22, 1.72, 4.01], [4.71, 0.6, 9.0], [10.08, 5.99, 5.47], [2.65, 0.0, 0.46], [6.02, 4.61, 3.6], [2.02, 1.15, 8.92], [3.59, 2.94, 7.0]]}}, "density": {"method": "The volume that VASP's r²SCAN gave after the learned potential's quench.", "known_error": "Against 31 measured amorphous metals it was 3% high on average, and its root-mean-square error in a change was 9%.", "g_per_cm3": 6.17}}